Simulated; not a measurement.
{"formula": "Mg3Rh3Zn2B", "space_group": "P-62m", "property": "relaxed structure and formation energy", "method": {"name": "r²SCAN", "program": "dft", "known_error": "On alloys and other crystals with few anions or none in our tests, it missed measured formation enthalpies by 0.05 eV per atom and volumes by 1.5% on average. Its competing phases and elements may have used any of our builds. Put on one zero, their energies agreed within 0.13 meV per atom in nine of ten, but about one magnetic run in fifty ended in another state."}, "notes": ["A learned potential took the relaxation's first steps, and DFT finished it. No distortion of lower symmetry was looked for, except any that an order of spins or orbitals brings, so the crystal may be unstable against one.", "The hull is built from a list of measured and predicted phases of these elements, in the same method. Most of those were relaxed by a learned potential and then loosely by DFT, which in a few left the potential's cell as it was.", "In our tests the cohesive energies of 22 transition metals missed by 0.4 eV per atom on average, and a compound carries its elements' errors in proportion.", "The states at the Fermi level are averaged over about 0.1 eV.", "Our list of phases has no other structure of this formula, so none was compared."], "structure": {"cell": {"a": 6.903, "c": 2.982}, "sites": [["Mg", "3f", 0.3776, 0, 0], ["Rh", "3g", 0.7588, 0, 0.5], ["Zn", "2d", "1/3", "2/3", 0.5], ["B", "1a", 0, 0, 0]], "relaxed_in": "r²SCAN", "before_relaxation": {"source": "a calculated one from the Alexandria database", "space_group": "P-62m", "cell": {"a": 6.972, "c": 3.005}, "sites": [["Mg", "3f", 0.3771, 0, 0], ["Rh", "3g", 0.7594, 0, 0.5], ["Zn", "2d", "1/3", "2/3", 0.5], ["B", "1a", 0, 0, 0]]}}, "values": {"formation_energy_eV_per_atom": -0.483, "energy_above_hull_meV_per_atom": 26, "cohesive_energy_eV_per_atom": 3.88, "band_gap_eV": 0.0, "states_at_fermi_level_per_eV_per_atom": 0.23, "unenhanced_sommerfeld_coefficient_mJ_per_K2_per_mol_of_atoms": 0.54, "density_g_per_cm3": 7.06, "volume_Å3_per_atom": 13.67, "magnetic_order": "none", "dimensions_of_bonding": 3, "is_polar": false, "nearest_neighbours_Å": {"Rh–B": 2.23, "Mg–B": 2.61, "Mg–Zn": 2.63}, "neighbours": {"Mg": "1 B at 2.61 Å, 4 Zn at 2.63 Å, 6 Rh (4 at 2.73 and 2 at 3.02 Å) and 2 Mg at 2.98 Å", "Rh": "2 B at 2.23 Å (84° apart), 2 Zn at 2.68 Å, 6 Mg (4 at 2.73 and 2 at 3.02 Å) and 4 Rh (2 at 2.88 and 2 at 2.98 Å)", "Zn": "6 Mg at 2.63 Å, 3 Rh at 2.68 Å and 2 Zn at 2.98 Å", "B": "6 Rh at 2.23 Å and 3 Mg at 2.61 Å"}, "lowest_mixture_of_other_formulas": [{"formula": "Mg2RhZn3", "space_group": "R-3m", "share_of_atoms": 0.333, "formation_energy_eV_per_atom": -0.399, "structure_is_from": "Alexandria"}, {"formula": "Mg2Rh2B", "space_group": "Cmmm", "share_of_atoms": 0.278, "formation_energy_eV_per_atom": -0.554, "structure_is_from": "OQMD"}, {"formula": "Mg2Rh5ZnB2", "space_group": "P4/mbm", "share_of_atoms": 0.278, "formation_energy_eV_per_atom": -0.629, "structure_is_from": "Alexandria"}, {"formula": "Mg2RhZn", "space_group": "Cmcm", "share_of_atoms": 0.111, "formation_energy_eV_per_atom": -0.423, "structure_is_from": "OQMD"}], "energy_above_that_mixture_meV_per_atom": 26}, "notes_on_the_results": {"notes": ["The formation energy is relative to hcp Mg, fcc Rh, hcp Zn and α-rhombohedral B.", "No lower state came from starting with parallel spins.", "Its electrons could fill whole bands, but these overlap the next by at least 1.96 eV."]}, "run_times": {"relaxation_and_ground_state": ["The learned potential PET-MAD, first guess at the structure, which DFT may not use (9 atoms): 11 s on 4 vCPUs (AMD EPYC).", "r²SCAN single point, 5 runs (9 atoms): from 10 s (300 k-points, light settings) to 17 s (833 k-points) on 4 vCPUs (AMD EPYC), summing to 69 s.", "r²SCAN relaxation (9 atoms, 432 k-points, 6 steps): 20 s on 4 vCPUs (AMD EPYC).", "r²SCAN single point with band energies (9 atoms, 468 k-points, bands at 176 k-points): 12 s on 16 vCPUs (AMD EPYC).", "Together these used 9.9 vCPU-minutes."]}}